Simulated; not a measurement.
{"formula": "ZnTe", "space_group": "P6_3mc", "property": "self-trapping of a carrier as a small polaron", "of": {"carrier": "hole"}, "method": {"name": "r²SCAN+rVV10 supercell at one k-point, searched from several distortions in PBEsol, with the carrier's self-interaction avoided by taking its energy from an orbital of the distorted, neutral cell and its forces from a run with a twentieth of it", "program": "VASP 6.6.1, with our DFT code for the permittivities", "known_error": "In 34 cases in oxides and halides, of which only three were free holes, it agreed with measurement on whether a carrier traps itself."}, "notes": ["The values leave out spin–orbit coupling.", "The remaining notes are on the crystal's structure and ground state.", "A real form can lie above another if it is made at high pressure or temperature. DFT can also misrank two forms, as r²SCAN puts rutile above anatase, and hcp Co above bcc.", "The gap in r²SCAN+rVV10 is typically 20 to 30% too narrow, by our tests.", "With spin–orbit coupling a gap in r²SCAN+rVV10 is usually too narrow, so it needn't be nearer the real one than the gap without."], "values": {"trapping_energy_eV": 0.0}, "structure": {"cell": {"a": 4.288, "c": 7.065}, "sites": [["Zn", "2b", "1/3", "2/3", 0], ["Te", "2b", "1/3", "2/3", 0.3732]], "relaxed_in": "r²SCAN+rVV10", "starting_structure": "a measured one from the Crystallography Open Database"}, "ground_state": {"method": "r²SCAN+rVV10", "program": "our DFT code", "energy_above_hull_meV_per_atom": 6, "magnetic_order": "none"}, "notes_on_the_results": {"notes": ["The supercell has 48 atoms, and its images lie 11.1 Å apart. In that cell, at one mean-value k-point, away from Γ, VASP relaxed four starting distortions with PBEsol, in which none bound the hole, and then the likeliest of them with r²SCAN+rVV10. In r²SCAN+rVV10, at that k-point, the undistorted cell's highest filled orbital is 80% on Te and 20% on Zn, counting only what lies within spheres about the atoms.", "No self-trapped hole was found. From the likeliest starting structure it spread too far to count as localised in both functionals, even when the forces that it exerts on the atoms were artificially increased. So the trapping energy is given as 0. A large polaron, wider than the cell, isn't ruled out.", "A starting distortion around a single atom was calculated for Te and Zn. The valence-band top is mixed with Zn's 3d levels, which r²SCAN+rVV10 puts too high. That favours a free hole, so a hole that would trap itself may have been missed.", "The remaining notes are on the crystal's structure and ground state.", "The crystal lies 6 meV per atom above another structure of this formula, a measured one (COD 1540181) in space group F-43m."]}, "run_times": {"this_property": ["Our DFT code, r²SCAN single point, 2 runs (4 atoms): 5 s (108 k-points) and 8 s (486 k-points) on 4 vCPUs (AMD EPYC).", "Our DFT code, r²SCAN single point with band energies, 2 runs (4 atoms, 108 k-points): 5 s (bands at 3 k-points) and 9 s (bands at 64 k-points) on 4 vCPUs (AMD EPYC).", "Our DFT code, r²SCAN DFPT Γ-point phonons, permittivity and Born charges with their ground state (4 atoms, 196 k-points, 600-point k-mesh for the density and further k-points of its own for the field's response): 79 s on 4 vCPUs (AMD EPYC)."]}}